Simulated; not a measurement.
{"formula": "MnAs2", "space_group": "C2/m", "property": "Bader charges", "method": {"name": "r²SCAN, with Bader's analysis of the density", "program": "our DFT code", "known_error": "In our tests on over 100 crystals, our DFT code's and VASP's mean charges of an element differed by 0.01 e in the median, and by about 0.3 e at most, in perchlorates, where our DFT code's match a calculation with all the electrons."}, "notes": ["Sites are numbered by element in the order of the structure's list, and are given only where an element's atoms differ by 0.05 e or more.", "A Bader charge is not an oxidation state: in a salt it's usually smaller, and in an alloy it also counts how the atoms share the space.", "Our own script averages the atoms' charges, and gives any maximum of the density on a bond between two like atoms of a non-metal or metalloid to those atoms.", "Electrons between the atoms, as in an electride, count as an atom's unless the density has a maximum there.", "The remaining notes are on the crystal's structure and ground state.", "r²SCAN can give a metal moments that are too large, or that the real one lacks, and can choose the wrong order.", "r²SCAN's large moments on Mn made several metals' volumes over 5% too large in our tests."], "caution": "The crystal's structure or ground state is in some doubt; see the notes after the results.", "values": {"mean_charges_e": {"Mn": 0.77, "As": -0.38}, "charges_of_unlike_sites_e": {"As1": -0.28, "As2": -0.48}, "mean_basin_volumes_Å3": {"Mn": 10.9, "As": 20.0}}, "structure": {"cell": {"a": 9.337, "b": 3.409, "c": 7.453, "beta": 120.87}, "sites": [["Mn", "4i", 0.1568, 0, 0.1947], ["As", "4i", 0.1508, 0, 0.5356], ["As", "4i", 0.4055, 0, 0.0987]], "relaxed_in": "r²SCAN", "starting_structure": "a calculated one from the Alexandria database"}, "ground_state": {"method": "r²SCAN", "program": "our DFT code", "energy_above_hull_meV_per_atom": 209, "magnetic_order": "antiferromagnetic", "kind_of_order_is_decided_in_this_method": false}, "notes_on_the_results": {"notes": ["The remaining notes are on the crystal's structure and ground state.", "Another structure of this formula, one built by analogy with a form of FeAs₂, in space group Pnnm, lies 188 meV per atom below the crystal.", "The magnetic order is undecided, since the lowest states are too close to rank with confidence.", "Against the structure on which the magnetic orders were first compared, the lowest one's relaxation strains the crystal by up to 1.7% and shifts atoms by up to 0.05 Å."]}, "run_times": {"this_property": ["Our DFT code, r²SCAN single point with Bader charges (12 atoms, 576 k-points, spin-polarised): 2.1 min on 16 vCPUs (Intel Xeon)."]}}